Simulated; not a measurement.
{"formula": "Sc4RhIr2Ga", "space_group": "R-3m", "property": "electric field gradients and quadrupole couplings", "method": {"name": "r²SCAN", "program": "dft", "known_error": "These runs use's own PAW data, which differ from the ground state's."}, "notes": ["The gradients are for atoms at rest. Vzz is the tensor's principal value of largest size. A coupling is the size of eQVzz/h, for the isotope's tabulated quadrupole moment Q (Stone, IAEA, INDC(NDS)-0833, 2021). A site's number counts its element's sites in the structure's order.", "Spin–orbit coupling is left out, which can move the gradients at and beside Ir. In our tests it moved some heavy elements' by next to nothing, and Bi's in Bi₂Se₃ by over half."], "caution": "Some of these results are doubtful; see the notes after them.", "values": {"sites": {"Sc1": {"Vzz_1e21_V_per_m2": -1.01, "asymmetry": 0.0, "isotope": "45Sc", "quadrupole_coupling_size_MHz": 5.37, "highest_NQR_line_MHz": 1.15}, "Sc2": {"Vzz_1e21_V_per_m2": 0.99, "asymmetry": 0.0, "isotope": "45Sc", "quadrupole_coupling_size_MHz": 5.26, "highest_NQR_line_MHz": 1.13}, "Rh": {"Vzz_1e21_V_per_m2": 0.35, "asymmetry": 0.0}, "Ir": {"Vzz_1e21_V_per_m2": -1.54, "asymmetry": 0.0, "Vzz_axis": "along c (towards a neighbouring Sc)", "isotope": "191Ir", "quadrupole_coupling_size_MHz": 30.4, "highest_NQR_line_MHz": 15.2}, "Ga": {"Vzz_1e21_V_per_m2": -0.26, "asymmetry": 0.0, "isotope": "69Ga", "quadrupole_coupling_size_MHz": 1.09, "highest_NQR_line_MHz": 0.544}}}, "structure": {"cell": {"a": 4.58, "c": 22.539}, "sites": [["Sc", "6c", 0, 0, 0.1225], ["Sc", "6c", 0, 0, 0.373], ["Rh", "3a", 0, 0, 0], ["Ir", "6c", 0, 0, 0.2493], ["Ga", "3b", 0, 0, 0.5]], "relaxed_in": "r²SCAN", "starting_structure": "a calculated one from the Alexandria database"}, "ground_state": {"method": "r²SCAN", "program": "dft", "energy_above_hull_meV_per_atom": 21, "magnetic_order": "none"}, "notes_on_the_results": {"notes": ["At Ir, a coarser mesh of k-points changes the gradient by 6%.", "By Löwdin's projections in the DFT code, Ir's d orbitals hold 8.09 electrons, and dxy + dx²−y² − (dxz + dyz)/2 − dz² is 0.00, with z along the axis of Vzz. These counts move charge from anions to cations, so they compare only between sites with like neighbours, and to about 0.03 electron. A positive imbalance makes Vzz more positive, but uneven p orbitals, which aren't counted, often outweigh it.", "The gradient at Ir is less sure than the known error says.", "At Sc1, Sc2, Rh and Ga, a coarser mesh of k-points may change the gradient by up to a quarter, or by 0.04 × 10²¹ V/m² where it is small."]}, "run_times": {"this_property": ["r²SCAN single point with electric field gradients (8 atoms, 2,916 k-points): 76 s on 4 vCPUs (Intel Xeon).", "r²SCAN single point with electric field gradients on a coarser k-mesh as a check (8 atoms, 1,372 k-points): 41 s on 4 vCPUs (Intel Xeon).", "r²SCAN single point (8 atoms, 864 k-points): 25 s on 4 vCPUs (AMD EPYC).", "Together these used 9.5 vCPU-minutes."]}}